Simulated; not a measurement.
{"material": "GaN with B on 16.7% of the cation sites, stress-free", "series": ["GaN with 8 X on cation sites, in a cell of 48 formula units, stress-free: the element X changes", "Wurtzites with 8 B on cation sites, in a cell of 48 formula units, stress-free: the host changes", "GaN with n B on cation sites, in a cell of 48 formula units, stress-free: the number n changes"], "method": "Plane-wave PAW DFT in our DFT code, with static nuclei, in a neutral periodic cell of 48 formula units, Ga40B8N48. Structures were searched with the learned potential PET-MAD, which also proposed the steps, and relaxed on r²SCAN+rVV10's forces at the k-point (¼, ¼, ¼). Values in r²SCAN, PBEsol and LDA are each relaxed again in that functional, on its own lattice, and HSE06's are single points on the r²SCAN+rVV10 structures. Energies, gaps and charges are taken on four k-points that include Γ, after a search for lower electronic states, which also tries spin in the main method, and in the others if the gap is narrow. A gap is between the last filled and the first empty level there, a defect's included. The smooth cutoff is centred at 570 eV, or 510 eV in HSE06. The cell's size and c/a are free, and it keeps its hexagonal or cubic shape. The cations are in one fixed quasi-random arrangement. Coordinations are Hoppe's effective ones, with their weighted bond lengths. The layered structure is the wurtzite's own cell, relaxed with each column's mean buckling held at zero, so it needn't be a minimum. Rock salt and zinc blende have a quasi-random arrangement of their own. Two cells' levels are lined up by the mean electrostatic potential at their N atoms. There is no vibrational, surface or interface energy.", "known_errors": ["The checks against measurements give mean differences, for r²SCAN+rVV10 unless another method is named. Our marks were set beforehand. A value's is in brackets, and changes between compositions or stresses have to be within 50% of their size, with 80% going the right way.", "The lattice constant a, against AlScN and GaScN films: 0.8% off on 13 values (mark 1%); the changes are 31% off; 9 of 9 go the right way. This met our marks.", "The ratio c/a, against AlScN, AlBN, GaScN and ZnMgO films: 0.9% off on 20 values (mark 1.5%); the changes are 33% off; 12 of 12 go the right way. This met our marks.", "The HSE06 gap, against AlScN, AlBN, AlYN and ZnMgO films: 12% off on 13 values (mark 10%); the changes are 39% off; 7 of 8 go the right way. This missed our marks.", "The dopant's share past which rock salt is lower than wurtzite, against where it first appears in films: 33% off on 4 values (mark 25%). This missed our marks. It's 49% against 35 to 40% in AlScN, 37% against 58% in ZnMgO, and 19% against 30% in AlCrN.", "Other dopants weren't checked, nor the effects of vacancies or strain.", "VASP's r²SCAN+rVV10 differs by 1% on 7 energies (of 339 meV per formula unit on average).", "In undoped crystals, on 33 energies (of 350 meV per formula unit on average), the differences from the RPA are 3% for r²SCAN+rVV10, 5% for r²SCAN, 9% for PBEsol, 6% for LDA and 4% for HSE06.", "A doped cell's stress-free phases are searched twice, the second time harder. So a lower form may remain.", "Another quasi-random arrangement of the dopants changed 36 energies between phases by 5% on average, and 27 meV per formula unit at most."], "energy_over_the_wurtzite_phase_meV_per_formula_unit": {"layered hexagonal (held flat)": {"r²SCAN+rVV10": 397.3, "r²SCAN": 384.2, "PBEsol": 391.3, "LDA": 415.5, "HSE06": 386.5, "methods_agree_on_the_sign": "yes"}, "zinc blende": {"r²SCAN+rVV10": 11.3, "r²SCAN": 12.6, "PBEsol": 9.6, "LDA": 7.8, "HSE06": 16.8, "methods_agree_on_the_sign": "yes"}}, "lowest_of_these": {"r²SCAN+rVV10": "wurtzite", "r²SCAN": "wurtzite", "PBEsol": "wurtzite", "LDA": "wurtzite", "HSE06": "wurtzite"}, "changes": {"from": "GaN, stress-free", "the layered hexagonal (held flat) phase's energy over the wurtzite phase's, in meV per formula unit": {"r²SCAN+rVV10": -92.9, "r²SCAN": -111.2, "PBEsol": -76.8, "LDA": -71.5, "HSE06": -103.2, "methods_agree_on_the_sign": "yes"}, "the zinc blende phase's energy over the wurtzite phase's, in meV per formula unit": {"r²SCAN+rVV10": -2.4, "r²SCAN": -1.4, "PBEsol": -2.0, "LDA": -3.0, "HSE06": -2.1, "methods_agree_on_the_sign": "too close to tell"}, "the wurtzite phase's gap, in eV": {"r²SCAN+rVV10": 0.31, "r²SCAN": 0.25, "PBEsol": 0.4, "LDA": 0.45, "HSE06": 0.3, "methods_agree_on_the_sign": "yes"}, "the wurtzite phase's last filled and first empty levels, in eV": {"HSE06": [0.27, 0.56]}}, "phases": {"wurtzite": {"search": "PET-MAD relaxed 51 starts, of which 51 kept this phase, and r²SCAN+rVV10 refined 2.", "r²SCAN+rVV10": {"a_A": 3.07, "c_A": 5.04, "c_over_a": 1.641, "mean_u": 0.3784, "least_and_most_buckling_of_a_column_A": [0.28, 0.86], "volume_per_cation_site_A3": 20.57, "by_element": {"Ga": {"coordination": 4.0, "bond_A": 1.934, "bader_charge_e": 1.66}, "B": {"coordination": 3.8, "bond_A": 1.625, "bader_charge_e": 2.21}, "N": {"coordination": 3.4, "bond_A": 1.828, "bader_charge_e": -1.75}}}, "r²SCAN": {"a_A": 3.076, "c_A": 5.052}, "PBEsol": {"a_A": 3.074, "c_A": 5.044}, "LDA": {"a_A": 3.049, "c_A": 4.984}, "gap_eV": {"r²SCAN+rVV10": 2.68, "r²SCAN": 2.61, "PBEsol": 2.29, "LDA": 2.58, "HSE06": 3.56}}, "layered hexagonal (held flat)": {"r²SCAN+rVV10": {"a_A": 3.121, "c_A": 5.159, "c_over_a": 1.653, "mean_u": 0.5, "least_and_most_buckling_of_a_column_A": [0.0, 0.0], "volume_per_cation_site_A3": 21.76, "by_element": {"Ga": {"coordination": 3.3, "bond_A": 1.897, "bader_charge_e": 1.68}, "B": {"coordination": 2.9, "bond_A": 1.503, "bader_charge_e": 2.26}, "N": {"coordination": 2.5, "bond_A": 1.735, "bader_charge_e": -1.78}}}, "r²SCAN": {"a_A": 3.118, "c_A": 5.261}, "PBEsol": {"a_A": 3.127, "c_A": 5.163}, "LDA": {"a_A": 3.104, "c_A": 5.083}, "gap_eV": {"r²SCAN+rVV10": 2.03, "r²SCAN": 2.06, "PBEsol": 1.58, "LDA": 1.81, "HSE06": 2.9}, "last_filled_and_first_empty_levels'_shifts_from_the_wurtzite_phase_eV": {"HSE06": [0.26, -0.4]}}, "rock salt": {"search": "PET-MAD relaxed 27 starts, of which 0 kept this phase, and r²SCAN+rVV10 refined 2.", "not_found": "In r²SCAN+rVV10 it distorted past our own limit of 0.40 Å rms. It ended 0.76 Å rms from that lattice's sites. That end lies at +752.5 meV per formula unit from the wurtzite phase."}, "zinc blende": {"search": "PET-MAD relaxed 51 starts, of which 51 kept this phase, and r²SCAN+rVV10 refined 2.", "r²SCAN+rVV10": {"a_A": 4.344, "volume_per_cation_site_A3": 20.5, "by_element": {"Ga": {"coordination": 4.0, "bond_A": 1.932, "bader_charge_e": 1.65}, "B": {"coordination": 3.8, "bond_A": 1.644, "bader_charge_e": 2.19}, "N": {"coordination": 3.5, "bond_A": 1.842, "bader_charge_e": -1.74}}}, "r²SCAN": {"a_A": 4.353}, "PBEsol": {"a_A": 4.349}, "LDA": {"a_A": 4.311}, "gap_eV": {"r²SCAN+rVV10": 2.7, "r²SCAN": 2.69, "PBEsol": 2.23, "LDA": 2.47, "HSE06": 3.6}, "last_filled_and_first_empty_levels'_shifts_from_the_wurtzite_phase_eV": {"HSE06": [-0.18, -0.14]}}}, "r²SCAN+rVV10_structure_of_the_wurtzite_phase": {"cell_A": [[9.211, 0.0, 0.0], [0.0, 10.636, 0.0], [0.0, 0.0, 10.08]], "fractional_positions": {"Ga": "0.9974 0.9977 0.0021; 0.1688 0.2522 0.0009; 0.9965 0.1726 0.2511; 0.1686 0.4243 0.2476; 0.0065 0.9990 0.5023; 0.1747 0.2505 0.5010; 0.0004 0.1667 0.7518; 0.1806 0.4273 0.7474; 0.9936 0.4986 0.0070; 0.1777 0.7458 0.0009; 0.9964 0.6639 0.2517; 0.1756 0.9098 0.2590; 0.0038 0.5020 0.4958; 0.1835 0.7415 0.5020; 0.0052 0.6662 0.7529; 0.1776 0.9076 0.7444; 0.3405 0.9995 0.0001; 0.5004 0.2501 0.9940; 0.3363 0.1625 0.2572; 0.5019 0.4292 0.2478; 0.4904 0.2561 0.5072; 0.3350 0.1699 0.7441; 0.3406 0.5070 0.9876; 0.5022 0.7501 0.0068; 0.5003 0.9071 0.2510; 0.4897 0.7425 0.4940; 0.4965 0.9116 0.7506; 0.8289 0.2484 0.0077; 0.6632 0.1730 0.2448; 0.6550 0.0034 0.5007; 0.8304 0.2537 0.4954; 0.6596 0.1710 0.7569; 0.8257 0.4163 0.7493; 0.6670 0.4998 0.0077; 0.8232 0.7535 0.0081; 0.8234 0.9151 0.2475; 0.6558 0.5009 0.4950; 0.8285 0.7518 0.4977; 0.6556 0.6599 0.7507; 0.8255 0.9180 0.7577", "B": "0.3354 0.9970 0.5023; 0.4970 0.4281 0.7483; 0.3401 0.6562 0.2479; 0.3344 0.5008 0.4593; 0.3451 0.6587 0.7492; 0.6647 0.0005 0.0018; 0.8323 0.4241 0.2563; 0.6688 0.6587 0.2573", "N": "0.0016 0.9949 0.1940; 0.1706 0.2526 0.1927; 0.0025 0.1699 0.4401; 0.1931 0.4281 0.4427; 0.0017 0.9932 0.6932; 0.1660 0.2561 0.6891; 0.9986 0.1672 0.9431; 0.1659 0.4219 0.9418; 0.9773 0.4897 0.2013; 0.1940 0.7342 0.1971; 0.0040 0.6740 0.4407; 0.1927 0.9213 0.4523; 0.9978 0.4986 0.6856; 0.1959 0.7287 0.6943; 0.9972 0.6711 0.9470; 0.1696 0.9148 0.9366; 0.3361 0.9967 0.1874; 0.4943 0.2602 0.1856; 0.3353 0.1422 0.4496; 0.4714 0.4267 0.4387; 0.3370 0.0019 0.6652; 0.4966 0.2798 0.6982; 0.3324 0.1650 0.9335; 0.5057 0.4169 0.9174; 0.3351 0.5227 0.1839; 0.5003 0.7245 0.2038; 0.3346 0.6399 0.4141; 0.4761 0.9213 0.4456; 0.3592 0.5132 0.7067; 0.4790 0.7380 0.6897; 0.3417 0.6724 0.9124; 0.5229 0.9249 0.9468; 0.6621 0.0027 0.1667; 0.8291 0.2781 0.1994; 0.6577 0.1725 0.4359; 0.8313 0.4216 0.4172; 0.6601 0.0029 0.6884; 0.8301 0.2480 0.6863; 0.6661 0.1443 0.9501; 0.8295 0.4139 0.9378; 0.6860 0.5108 0.2060; 0.8059 0.7380 0.2007; 0.6634 0.6675 0.4168; 0.8287 0.9223 0.4377; 0.6445 0.4895 0.6888; 0.8281 0.7476 0.6897; 0.6653 0.6643 0.9386; 0.8091 0.9278 0.9516"}}, "run_times": ["one phase's search with PET-MAD, and its r²SCAN+rVV10 relaxations in our DFT code, 3 runs (96 atoms): 197 to 622 s each on 4 vCPUs (AMD EPYC).", "one phase's search with PET-MAD, and its r²SCAN+rVV10 relaxations in our DFT code, 3 runs (96 atoms): 132 to 456 s each on 8 vCPUs (AMD EPYC).", "one route's r²SCAN+rVV10 relaxations and elastic bands in our DFT code, with starts and steps from PET-MAD (96 atoms): 1,073 s on 4 vCPUs (AMD EPYC).", "r²SCAN+rVV10 single points in our DFT code, with a search for lower electronic states and Bader charges (96 atoms): 198 s on 16 vCPUs (AMD EPYC).", "the phases, bands and saddle relaxed again in r²SCAN, in our DFT code, with steps from PET-MAD (96 atoms): 654 s on 8 vCPUs (AMD EPYC).", "r²SCAN single points in our DFT code, with a search for lower electronic states (96 atoms): 57 s on 16 vCPUs (AMD EPYC).", "the phases, bands and saddle relaxed again in PBEsol, in our DFT code, with steps from PET-MAD (96 atoms): 370 s on 8 vCPUs (AMD EPYC).", "PBEsol single points in our DFT code, with a search for lower electronic states (96 atoms): 39 s on 16 vCPUs (AMD EPYC).", "the phases, bands and saddle relaxed again in LDA, in our DFT code, with steps from PET-MAD (96 atoms): 513 s on 8 vCPUs (AMD EPYC).", "LDA single points in our DFT code, with a search for lower electronic states (96 atoms): 36 s on 16 vCPUs (AMD EPYC).", "HSE06 single points in our DFT code, with a search for lower electronic states (96 atoms): 35 s on one H200."]}